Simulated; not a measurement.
{"formula": "YHfN2", "space_group": "R-3m", "property": "Bader charges", "method": {"name": "r²SCAN, with Bader's analysis of the density", "program": "our DFT code", "known_error": "In our tests on over 100 crystals, our DFT code's and VASP's mean charges of an element differed by 0.01 e in the median, and by about 0.3 e at most, in perchlorates, where our DFT code's match a calculation with all the electrons."}, "notes": ["A Bader charge is not an oxidation state: in a salt it's usually smaller, and in an alloy it also counts how the atoms share the space.", "Our own script averages the atoms' charges, and gives any maximum of the density on a bond between two like atoms of a non-metal or metalloid to those atoms.", "Electrons between the atoms, as in an electride, count as an atom's unless the density has a maximum there.", "The values leave out spin–orbit coupling."], "structure": {"cell": {"a": 3.297, "c": 16.414}, "sites": [["Y", "3a", 0, 0, 0], ["Hf", "3b", 0, 0, 0.5], ["N", "6c", 0, 0, 0.2418]], "relaxed_in": "r²SCAN", "starting_structure": "a calculated one from the Alexandria database"}, "values": {"mean_charges_e": {"Y": 1.78, "Hf": 2.19, "N": -1.99}, "mean_basin_volumes_Å3": {"Y": 12.9, "Hf": 11.2, "N": 13.7}}, "ground_state": {"method": "r²SCAN", "program": "our DFT code", "energy_above_hull_meV_per_atom": 0, "magnetic_order": "none"}, "run_times": {"this_property": ["Our DFT code, r²SCAN single point with Bader charges (4 atoms, 4,000 k-points): 11 s on 4 vCPUs (AMD EPYC)."]}}